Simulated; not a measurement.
{"formula": "SrRuF6", "space_group": "P-1", "property": "magnetic ground state among collinear orders", "method": {"name": "r²SCAN", "program": "dft", "known_error": "On insulators without a U in our tests, it told rightly whether a magnet has a net moment or is an antiferromagnet in 124 of 135, missed measured ordered moments by 0.4 μB on average, and gave an order to 9 of 22 that really have none. Its competing phases and elements may have used one too. Put on one zero, their energies agreed within 0.13 meV per atom in nine of ten, but about one magnetic run in fifty ended in another state."}, "notes": ["The moments are spins alone, and a site's is that within a sphere whose radius is about 0.4 of its atom's shortest bond. That holds only a third to three quarters of a 4d or 5d ion's spin.", "A label such as F3 counts that element's sites, in the structure's order."], "caution": "Some of these results are doubtful; see the notes after them.", "structure": {"cell": {"a": 4.637, "b": 4.672, "c": 4.894, "alpha": 97.51, "beta": 97.85, "gamma": 98.33}, "sites": [["Sr", "1a", 0, 0, 0], ["Ru", "1h", 0.5, 0.5, 0.5], ["F", "2i", 0.1634, 0.2628, 0.573], ["F", "2i", 0.2541, 0.5612, 0.1649], ["F", "2i", 0.4369, 0.8401, 0.7456]], "relaxed_in": "r²SCAN", "starting_structure": "a calculated one, made by putting other elements into a structure from the Materials Project or the Crystallography Open Database and relaxing it with the learned potential PET-OMat"}, "values": {"magnetic_order": "antiferromagnetic", "kind_of_order_is_decided_in_this_method": false, "net_moment_μB_per_formula_unit": 0.0, "site_moments_μB": {"Ru": [1.16, -1.16], "F3": [0.03, -0.03], "F1": [0.1, -0.1], "F2": [0.04, -0.04]}, "list_of_orders_from_another_structure_or_filling": [{"order": "the ground state's order (spins opposed in all of the Ru–Ru pairs at 4.64 Å, none at 4.67 Å and none at 4.89 Å)", "energy_meV_per_magnetic_atom": -0.3}, {"order": "parallel spins", "energy_meV_per_magnetic_atom": 0}, {"order": "spins opposed in all of the Ru–Ru pairs at 4.64 Å, all at 4.67 Å and all at 4.89 Å", "energy_meV_per_magnetic_atom": 0.1}, {"order": "spins opposed in none of the Ru–Ru pairs at 4.64 Å, none at 4.67 Å and all at 4.89 Å", "energy_meV_per_magnetic_atom": 0.2}]}, "ground_state": {"method": "r²SCAN", "program": "dft", "energy_above_hull_meV_per_atom": 0}, "notes_on_the_results": {"notes": ["By their coarse meshes of k-points, the list's energies can be several meV off.", "The runs in the list of orders had another structure, spin state or filling of the orbitals than the ground state, so their energies don't measure the coupling of its spins.", "The lowest orders that were compared lie within 1 meV per magnetic atom of each other, so in this method the crystal would order only below about 10 K, if at all, unless other pairs of spins couple more strongly.", "The crystal's relaxation began in space group R-3 with 8 atoms in the primitive cell, and didn't keep that symmetry.", "The magnetic order is undecided, since the lowest states are too close to rank with confidence. One of them has a net moment of 2.0 μB per formula unit, and the values are for another. Spins are opposed in all of the Ru–Ru pairs at 4.64 Å and in none at 4.67 Å. The spins form alternating (100) layers, 4.5 Å apart.", "This is the lowest state found from 17 collinear starts. The list's distances and energies, per Ru, are from rougher runs with fewer k-points, on one structure close to the final one. With the two compared states relaxed and with the full k-points, this state lies 0.3 meV per Ru below parallel spins. In the rougher runs, an opposed order at +0.1 meV per Ru has a gap in r²SCAN that is 0.16 eV wider than parallel spins'. The list leaves out further states, from +0.2 up.", "The starting structure's symmetry leaves electrons in a partly filled degenerate level, so strains that split it were tried too, and led to this state.", "Parallel spins gain 381 meV per Ru on leaving the crystal's symmetry, under which the electrons share a degenerate level's orbitals equally. That comes from filling some of those orbitals rather than others, together with the distortion, and mostly from the filling if the atoms hardly move. The comparison of the orders allows for it.", "Without a U, the gap in r²SCAN of a compound with moments on an open d shell can be several times too narrow.", "The ground state leaves out spin–orbit coupling, which is strong on Ru, and can change or remove the moments, and with them the order and any gap."]}}